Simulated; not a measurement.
{"material": "amorphous Ga₂O₃ on InAlAs₂", "family": "amorphous insulators on silicon, germanium and other cubic channels", "design": {"channel": "InAlAs2", "host": "Ga", "guest": null, "share": 0.2, "nitrogen": 0}, "what": "one periodic stack of amorphous Ga₂O₃ and InAlAs₂(001), with two interfaces", "formula": "Al24Ga68In24As40O114", "method": "A stack is periodic, with two abrupt interfaces on InAlAs₂(001), and has no native oxide, interlayer, hydrogen or fixed charge. Both of the channel's faces end in Al and In. The insulator has just enough extra anions to take the electrons of the faces' cut bonds. The channel is an unstrained, ordered cell of eight atoms, and not a random alloy. The insulator was melted and quenched between the faces by the learned potential PET-MAD, with every mass set to 25 u, under restraints that keep the channel whole, its back bonds free of anions, the anions apart and the film unpolarised. Then r²SCAN relaxed it for up to about eight steps at one k-point, with the channel's inner planes held, and lined up the two sides by the potentials at their atoms. The insulator's edges are medians over 6 cells of the glass alone, which PET-MAD quenched and r²SCAN relaxed. They are from PBE0 with 1/ε∞ of exact exchange, in one snapshot of PET-MAD's zero-point and 300 K vibrations. The channel's edges are HSE06's at r²SCAN's lattice, with the valence edge raised as spin–orbit coupling raises r²SCAN's. The code is our DFT code, but for the channel's lattice and spin–orbit shift and the glass's ε∞, which are VASP's.", "check_against_measurements": {"summary": "This method failed its check, against internal photoemission from one group on 12 channels and photoemission from seven groups on silicon. Between channels, a change in the insulator's conduction edge over the channel's valence edge was 0.68 eV off (root mean square), where 0.5 was allowed and predicting no change gives 0.70. A change of insulator was 0.69 eV off for electrons, against 0.64, and 0.87 for holes, against 0.92. Without silica, both were about twice as far off as predicting no change. Against internal photoemission, the conduction edges of insulators other than silica lay 0.5 eV too low on silicon, on average, and 0.5 eV too high on germanium. Barriers for holes were 0.7 eV too high on average, and Al₂O₃'s and HfO₂'s on silicon 0.9 to 2.3 eV too high. Nine of the alloy channels weren't compared, SiGe among them. The channel's gap, which the barrier for electrons subtracts, is unchecked, as are the density, the permittivity and the bonds.", "properties": {}}, "caveats": ["The potential feels no long-range field, and it sets where the ions near the interface end up, and so the interface's dipole. Melting eight pairs again in r²SCAN moved their mean barriers by up to 0.7 eV, and the standard errors leave that out.", "A stack has a gap if r²SCAN gives it over 0.3 eV at its one k-point. The others are averaged in, and the mean is unsound if they are the majority.", "By our own rule, a cell is partly crystallised if its cations' strongest Bragg peak is over half a perfect crystal's. Glassy ones have 0.15 to 0.4 of it, and some lie between.", "The hybrid's gaps of these glasses can miss those of real films by about 2 eV either way. Silica's is 9.9 eV against a measured 8.9 (Afanas'ev and Stesmans, 2000)."], "this_stack": {"electron_barrier_ev": -0.694, "hole_barrier_ev": 4.018, "r2scan_gap_at_one_k_point_ev": 0.522}, "mean_of_all_stacks": {"electron_barrier_ev": -0.553, "hole_barrier_ev": 3.878, "percent_with_a_gap": 100.0}, "partly_crystallised": false, "strongest_bragg_peak_of_the_cations": 0.172, "mean_atom_of_the_channel_faces": {"bonds_to_insulator_anions": 2.25, "bonds_to_insulator_cations": 0.562, "bonds_along_the_face": 0.0, "share_with_under_four_bonds": 0.0}, "largest_force_left_ev_angstrom": 0.242, "quench_ps": 13.8, "structure_from_learned_potential": {"lattice_angstrom": [[11.771, 0.0, 0.0], [0.0, 11.771, 0.0], [0.0, 0.0, 32.752]], "sites_fractional": [["Al", 0.0507, 0.0076, 0.4492], ["In", 0.255, 0.2389, 0.4434], ["Al", 0.0164, 0.4911, 0.4698], ["In", 0.2577, 0.7528, 0.4496], ["Al", 0.493, 0.9792, 0.4549], ["In", 0.7926, 0.2955, 0.4455], ["Al", 0.5248, 0.5234, 0.4593], ["In", 0.7439, 0.7484, 0.4407], ["As", 0.1131, 0.3801, 0.4097], ["As", 0.4076, 0.125, 0.4052], ["As", 0.1305, 0.874, 0.4], ["As", 0.3984, 0.6257, 0.4077], ["As", 0.6197, 0.3868, 0.4076], ["As", 0.9031, 0.1291, 0.4086], ["As", 0.6086, 0.8799, 0.4018], ["As", 0.9049, 0.6323, 0.4066], ["Al", 0.0055, 0.2549, 0.3607], ["In", 0.263, 0.0091, 0.3594], ["Al", 0.0024, 0.7547, 0.3589], ["In", 0.2531, 0.5031, 0.3631], ["Al", 0.5103, 0.258, 0.3607], ["In", 0.7568, 0.0086, 0.362], ["Al", 0.4996, 0.7499, 0.3589], ["In", 0.7604, 0.5125, 0.362], ["As", 0.1142, 0.125, 0.3145], ["As", 0.3858, 0.375, 0.3145], ["As", 0.1142, 0.625, 0.3145], ["As", 0.3858, 0.875, 0.3145], ["As", 0.6142, 0.125, 0.3145], ["As", 0.8858, 0.375, 0.3145], ["As", 0.6142, 0.625, 0.3145], ["As", 0.8858, 0.875, 0.3145], ["Al", 0.0, 0.0, 0.2695], ["In", 0.25, 0.25, 0.2695], ["Al", 0.0, 0.5, 0.2695], ["In", 0.25, 0.75, 0.2695], ["Al", 0.5, 0.0, 0.2695], ["In", 0.75, 0.25, 0.2695], ["Al", 0.5, 0.5, 0.2695], ["In", 0.75, 0.75, 0.2695], ["As", 0.1142, 0.375, 0.2246], ["As", 0.3858, 0.125, 0.2246], ["As", 0.1142, 0.875, 0.2246], ["As", 0.3858, 0.625, 0.2246], ["As", 0.6142, 0.375, 0.2246], ["As", 0.8858, 0.125, 0.2246], ["As", 0.6142, 0.875, 0.2246], ["As", 0.8858, 0.625, 0.2246], ["Al", 0.0, 0.25, 0.1797], ["In", 0.25, 0.0, 0.1797], ["Al", 0.0, 0.75, 0.1797], ["In", 0.25, 0.5, 0.1797], ["Al", 0.5, 0.25, 0.1797], ["In", 0.75, 0.0, 0.1797], ["Al", 0.5, 0.75, 0.1797], ["In", 0.75, 0.5, 0.1797], ["As", 0.1142, 0.125, 0.1348], ["As", 0.3858, 0.375, 0.1348], ["As", 0.1142, 0.625, 0.1348], ["As", 0.3858, 0.875, 0.1348], ["As", 0.6142, 0.125, 0.1348], ["As", 0.8858, 0.375, 0.1348], ["As", 0.6142, 0.625, 0.1348], ["As", 0.8858, 0.875, 0.1348], ["Al", 0.0005, 0.9985, 0.0897], ["In", 0.248, 0.2518, 0.0884], ["Al", 0.991, 0.5078, 0.0876], ["In", 0.2453, 0.7512, 0.0891], ["Al", 0.5039, 0.002, 0.0896], ["In", 0.7488, 0.2509, 0.0883], ["Al", 0.493, 0.5069, 0.0922], ["In", 0.7556, 0.7448, 0.0888], ["As", 0.1119, 0.3858, 0.0459], ["As", 0.3933, 0.1305, 0.0444], ["As", 0.0982, 0.8621, 0.043], ["As", 0.3865, 0.6305, 0.046], ["As", 0.6065, 0.3873, 0.0491], ["As", 0.8856, 0.1197, 0.0453], ["As", 0.622, 0.8769, 0.0472], ["As", 0.8857, 0.6317, 0.036], ["Al", 0.0137, 0.2438, 0.0043], ["In", 0.2569, 0.9818, 0.0129], ["Al", 0.0129, 0.748, 0.9792], ["In", 0.2542, 0.5055, 0.0007], ["Al", 0.4876, 0.284, 0.9998], ["In", 0.7904, 0.9559, 0.9995], ["Al", 0.4974, 0.7643, 0.002], ["In", 0.7006, 0.5419, 0.0033], ["Ga", 0.9311, 0.519, 0.6475], ["O", 0.9085, 0.942, 0.8054], ["Ga", 0.2028, 0.1401, 0.9416], ["Ga", 0.3523, 0.9098, 0.9304], ["Ga", 0.2577, 0.2348, 0.6202], ["O", 0.8189, 0.2873, 0.7993], ["O", 0.2317, 0.4644, 0.5511], ["O", 0.2982, 0.2468, 0.5063], ["Ga", 0.5372, 0.5525, 0.8289], ["Ga", 0.7244, 0.0626, 0.6147], ["Ga", 0.9248, 0.2724, 0.7519], ["O", 0.5871, 0.0286, 0.6447], ["Ga", 0.4783, 0.4118, 0.6307], ["Ga", 0.9766, 0.9146, 0.6256], ["O", 0.9123, 0.3132, 0.6953], ["O", 0.8626, 0.6211, 0.6124], ["O", 0.0024, 0.438, 0.5252], ["O", 0.5603, 0.7923, 0.7265], ["O", 0.0952, 0.1978, 0.9045], ["O", 0.1107, 0.8373, 0.8161], ["O", 0.2712, 0.7339, 0.5142], ["O", 0.5834, 0.0295, 0.4915], ["O", 0.2838, 0.317, 0.8699], ["Ga", 0.1873, 0.6052, 0.5283], ["O", 0.3427, 0.2028, 0.9343], ["O", 0.8353, 0.1301, 0.745], ["O", 0.9409, 0.2955, 0.959], ["Ga", 0.8323, 0.033, 0.6993], ["Ga", 0.3458, 0.3645, 0.924], ["O", 0.4895, 0.8444, 0.5508], ["O", 0.5562, 0.5479, 0.6376], ["O", 0.0237, 0.9333, 0.886], ["O", 0.593, 0.2274, 0.9703], ["Ga", 0.6279, 0.4157, 0.8968], ["Ga", 0.6287, 0.3168, 0.5791], ["O", 0.7246, 0.9181, 0.7049], ["O", 0.4978, 0.4332, 0.7152], ["Ga", 0.9457, 0.1681, 0.9208], ["O", 0.1115, 0.1332, 0.8241], ["Ga", 0.4215, 0.5255, 0.7536], ["O", 0.7891, 0.4488, 0.6493], ["Ga", 0.0539, 0.5367, 0.8316], ["Ga", 0.6862, 0.9602, 0.523], ["O", 0.1469, 0.7708, 0.7265], ["O", 0.9026, 0.137, 0.8661], ["O", 0.4225, 0.1987, 0.6941], ["Ga", 0.6217, 0.6759, 0.9192], ["O", 0.3943, 0.3851, 0.9797], ["Ga", 0.8859, 0.6237, 0.8868], ["O", 0.4731, 0.3565, 0.574], ["O", 0.7757, 0.7034, 0.9136], ["O", 0.8244, 0.0458, 0.5234], ["Ga", 0.5743, 0.9081, 0.6839], ["Ga", 0.5412, 0.6639, 0.68], ["O", 0.0242, 0.7406, 0.9224], ["O", 0.2799, 0.8202, 0.6078], ["O", 0.7971, 0.511, 0.7639], ["O", 0.0069, 0.4137, 0.76], ["O", 0.4738, 0.703, 0.8217], ["O", 0.1663, 0.3877, 0.7014], ["O", 0.2897, 0.8239, 0.8857], ["Ga", 0.4655, 0.1683, 0.8967], ["O", 0.7047, 0.182, 0.5773], ["O", 0.0377, 0.7746, 0.6445], ["Ga", 0.6841, 0.1285, 0.9472], ["Ga", 0.5239, 0.2815, 0.7211], ["O", 0.3367, 0.101, 0.6186], ["O", 0.7326, 0.8179, 0.5021], ["O", 0.9964, 0.9092, 0.4822], ["Ga", 0.166, 0.7236, 0.6176], ["O", 0.9446, 0.8443, 0.5719], ["O", 0.0615, 0.444, 0.6233], ["O", 0.2565, 0.5405, 0.7543], ["O", 0.1172, 0.2057, 0.6449], ["O", 0.5701, 0.5695, 0.7721], ["O", 0.3785, 0.8957, 0.4709], ["O", 0.434, 0.1697, 0.8389], ["O", 0.8369, 0.0925, 0.9481], ["O", 0.1767, 0.2433, 0.5719], ["O", 0.2289, 0.4699, 0.9366], ["Ga", 0.885, 0.8485, 0.9063], ["Ga", 0.4314, 0.8061, 0.8599], ["O", 0.1199, 0.5947, 0.4783], ["O", 0.0226, 0.6304, 0.7877], ["O", 0.652, 0.9749, 0.9565], ["Ga", 0.7268, 0.7759, 0.7342], ["O", 0.5905, 0.6699, 0.9752], ["O", 0.1511, 0.1043, 0.469], ["O", 0.115, 0.3966, 0.8249], ["O", 0.6343, 0.6136, 0.4776], ["Ga", 0.3759, 0.9673, 0.7368], ["O", 0.5343, 0.8016, 0.9043], ["O", 0.4191, 0.4531, 0.8089], ["Ga", 0.941, 0.5548, 0.7465], ["Ga", 0.3589, 0.3795, 0.5305], ["O", 0.7697, 0.3132, 0.8928], ["O", 0.2331, 0.0103, 0.7569], ["O", 0.9177, 0.7492, 0.8536], ["O", 0.2658, 0.2804, 0.7788], ["Ga", 0.5845, 0.8163, 0.5915], ["O", 0.413, 0.9532, 0.6841], ["Ga", 0.7107, 0.2017, 0.7671], ["O", 0.6551, 0.678, 0.5769], ["O", 0.1218, 0.1556, 0.9883], ["O", 0.2154, 0.6163, 0.6582], ["Ga", 0.8571, 0.4019, 0.9311], ["Ga", 0.0286, 0.1351, 0.5992], ["Ga", 0.937, 0.6871, 0.568], ["O", 0.7545, 0.9212, 0.8778], ["O", 0.9589, 0.5194, 0.9226], ["O", 0.6938, 0.0879, 0.8149], ["O", 0.69, 0.6323, 0.7027], ["O", 0.4059, 0.6356, 0.7088], ["Ga", 0.1131, 0.5759, 0.9258], ["O", 0.7199, 0.4717, 0.9425], ["Ga", 0.2516, 0.656, 0.7123], ["O", 0.3543, 0.8294, 0.7665], ["O", 0.5137, 0.9961, 0.7597], ["O", 0.8994, 0.8527, 0.9661], ["Ga", 0.9591, 0.7806, 0.7994], ["Ga", 0.1778, 0.1482, 0.7724], ["O", 0.8478, 0.6141, 0.5283], ["O", 0.7176, 0.4442, 0.5662], ["Ga", 0.357, 0.8645, 0.5262], ["Ga", 0.1411, 0.2685, 0.8558], ["Ga", 0.3726, 0.3117, 0.8232], ["Ga", 0.7544, 0.1833, 0.8587], ["Ga", 0.169, 0.4063, 0.7608], ["Ga", 0.9959, 0.7759, 0.6995], ["Ga", 0.6074, 0.9463, 0.9024], ["O", 0.0478, 0.0811, 0.5444], ["O", 0.1085, 0.0007, 0.6181], ["O", 0.7693, 0.1438, 0.6644], ["O", 0.1314, 0.6245, 0.8701], ["Ga", 0.525, 0.0763, 0.8073], ["O", 0.3906, 0.8483, 0.9801], ["O", 0.8908, 0.7595, 0.7451], ["Ga", 0.709, 0.5527, 0.6098], ["Ga", 0.251, 0.9693, 0.6001], ["O", 0.6034, 0.3125, 0.6377], ["Ga", 0.0623, 0.2754, 0.6884], ["O", 0.2739, 0.9948, 0.5448], ["O", 0.4373, 0.4582, 0.4931], ["O", 0.5636, 0.789, 0.6462], ["O", 0.9469, 0.2636, 0.5798], ["O", 0.8908, 0.0433, 0.61], ["O", 0.8703, 0.4536, 0.4653], ["Ga", 0.7926, 0.4394, 0.8142], ["Ga", 0.0796, 0.3738, 0.5679], ["O", 0.4571, 0.0104, 0.9084], ["Ga", 0.7558, 0.9328, 0.8208], ["O", 0.3202, 0.3758, 0.6361], ["Ga", 0.7584, 0.3023, 0.6687], ["Ga", 0.1953, 0.1254, 0.5242], ["Ga", 0.117, 0.7943, 0.8753], ["O", 0.9767, 0.5995, 0.6946], ["Ga", 0.9542, 0.9564, 0.5314], ["Ga", 0.4503, 0.0905, 0.6569], ["O", 0.557, 0.2199, 0.7727], ["Ga", 0.1964, 0.4636, 0.6529], ["O", 0.8984, 0.5082, 0.847], ["O", 0.7867, 0.2962, 0.5103], ["O", 0.6911, 0.821, 0.7897], ["O", 0.0946, 0.6533, 0.5728], ["Ga", 0.5236, 0.8239, 0.7824], ["Ga", 0.9989, 0.0266, 0.8415], ["Ga", 0.6996, 0.6763, 0.5237], ["O", 0.5542, 0.5626, 0.8888], ["O", 0.123, 0.6371, 0.9785], ["O", 0.6548, 0.4402, 0.8388], ["O", 0.2275, 0.9875, 0.9484], ["O", 0.6879, 0.3269, 0.7215], ["Ga", 0.6609, 0.4976, 0.7325], ["O", 0.4936, 0.3323, 0.8988], ["O", 0.5127, 0.9253, 0.8335], ["Ga", 0.84, 0.1896, 0.5457], ["O", 0.6327, 0.1267, 0.8916], ["Ga", 0.8371, 0.4475, 0.5228], ["Ga", 0.2024, 0.8521, 0.772], ["O", 0.6878, 0.9346, 0.5804], ["O", 0.0635, 0.1963, 0.7392], ["O", 0.9486, 0.9327, 0.685]]}, "structure_after_r2scan": {"lattice_angstrom": [[11.771, 0.0, 0.0], [0.0, 11.771, 0.0], [0.0, 0.0, 32.752]], "sites_fractional": [["Al", 0.046, 0.0038, 0.447], ["In", 0.2509, 0.2342, 0.4417], ["Al", 0.0119, 0.4905, 0.4663], ["In", 0.2521, 0.7477, 0.4479], ["Al", 0.4892, 0.9758, 0.453], ["In", 0.7887, 0.2909, 0.4435], ["Al", 0.5211, 0.5193, 0.4572], ["In", 0.7422, 0.7447, 0.4394], ["As", 0.1116, 0.3764, 0.4089], ["As", 0.4062, 0.1241, 0.4047], ["As", 0.129, 0.8711, 0.3989], ["As", 0.3957, 0.624, 0.4069], ["As", 0.6171, 0.3832, 0.4069], ["As", 0.8995, 0.1261, 0.4078], ["As", 0.6072, 0.8764, 0.401], ["As", 0.9041, 0.6314, 0.4064], ["Al", 0.0035, 0.2522, 0.3601], ["In", 0.2618, 0.0076, 0.3591], ["Al", 0.0009, 0.7532, 0.3582], ["In", 0.2516, 0.501, 0.3626], ["Al", 0.5084, 0.2563, 0.3599], ["In", 0.7546, 0.0056, 0.3613], ["Al", 0.4976, 0.7477, 0.3582], ["In", 0.7588, 0.5102, 0.3619], ["As", 0.1142, 0.125, 0.3145], ["As", 0.3858, 0.375, 0.3145], ["As", 0.1142, 0.625, 0.3145], ["As", 0.3858, 0.875, 0.3145], ["As", 0.6142, 0.125, 0.3145], ["As", 0.8858, 0.375, 0.3145], ["As", 0.6142, 0.625, 0.3145], ["As", 0.8858, 0.875, 0.3145], ["Al", 0.0, 0.0, 0.2695], ["In", 0.25, 0.25, 0.2695], ["Al", 0.0, 0.5, 0.2695], ["In", 0.25, 0.75, 0.2695], ["Al", 0.5, 0.0, 0.2695], ["In", 0.75, 0.25, 0.2695], ["Al", 0.5, 0.5, 0.2695], ["In", 0.75, 0.75, 0.2695], ["As", 0.1142, 0.375, 0.2246], ["As", 0.3858, 0.125, 0.2246], ["As", 0.1142, 0.875, 0.2246], ["As", 0.3858, 0.625, 0.2246], ["As", 0.6142, 0.375, 0.2246], ["As", 0.8858, 0.125, 0.2246], ["As", 0.6142, 0.875, 0.2246], ["As", 0.8858, 0.625, 0.2246], ["Al", 0.0, 0.25, 0.1797], ["In", 0.25, 0.0, 0.1797], ["Al", 0.0, 0.75, 0.1797], ["In", 0.25, 0.5, 0.1797], ["Al", 0.5, 0.25, 0.1797], ["In", 0.75, 0.0, 0.1797], ["Al", 0.5, 0.75, 0.1797], ["In", 0.75, 0.5, 0.1797], ["As", 0.1142, 0.125, 0.1348], ["As", 0.3858, 0.375, 0.1348], ["As", 0.1142, 0.625, 0.1348], ["As", 0.3858, 0.875, 0.1348], ["As", 0.6142, 0.125, 0.1348], ["As", 0.8858, 0.375, 0.1348], ["As", 0.6142, 0.625, 0.1348], ["As", 0.8858, 0.875, 0.1348], ["Al", 0.9988, 0.0001, 0.0898], ["In", 0.2477, 0.2504, 0.0899], ["Al", 0.9909, 0.5062, 0.0869], ["In", 0.2449, 0.7503, 0.0899], ["Al", 0.504, 0.0025, 0.0894], ["In", 0.7471, 0.2511, 0.0897], ["Al", 0.4952, 0.5034, 0.0908], ["In", 0.7523, 0.7464, 0.0896], ["As", 0.1101, 0.3765, 0.0446], ["As", 0.3892, 0.131, 0.0437], ["As", 0.0961, 0.8613, 0.0426], ["As", 0.3812, 0.6267, 0.0455], ["As", 0.6055, 0.3795, 0.0452], ["As", 0.8776, 0.1167, 0.0455], ["As", 0.6193, 0.8759, 0.0455], ["As", 0.8816, 0.6346, 0.0365], ["Al", 0.9937, 0.2473, 0.0041], ["In", 0.2644, 0.9697, 0.0138], ["Al", 0.0209, 0.7517, 0.9791], ["In", 0.244, 0.5056, 0.0003], ["Al", 0.4738, 0.2835, 0.9977], ["In", 0.7917, 0.9482, 0.997], ["Al", 0.4902, 0.7609, 0.0025], ["In", 0.6984, 0.5429, 0.0028], ["Ga", 0.9261, 0.5136, 0.6463], ["O", 0.8979, 0.9383, 0.8066], ["Ga", 0.191, 0.1411, 0.9395], ["Ga", 0.3479, 0.9151, 0.931], ["Ga", 0.2521, 0.232, 0.6185], ["O", 0.8178, 0.2849, 0.7954], ["O", 0.2273, 0.4589, 0.5487], ["O", 0.2941, 0.2405, 0.5049], ["Ga", 0.5277, 0.5584, 0.8276], ["Ga", 0.7198, 0.0571, 0.6118], ["Ga", 0.9198, 0.2696, 0.749], ["O", 0.5793, 0.0247, 0.6402], ["Ga", 0.4735, 0.4043, 0.6266], ["Ga", 0.9715, 0.9096, 0.6232], ["O", 0.9084, 0.3031, 0.6921], ["O", 0.8587, 0.6145, 0.6104], ["O", 0.9998, 0.434, 0.523], ["O", 0.5523, 0.7901, 0.7218], ["O", 0.0909, 0.2082, 0.901], ["O", 0.1048, 0.8353, 0.8146], ["O", 0.268, 0.7294, 0.513], ["O", 0.5794, 0.0241, 0.4902], ["O", 0.2737, 0.3304, 0.8672], ["Ga", 0.1837, 0.6009, 0.5265], ["O", 0.3255, 0.2128, 0.9329], ["O", 0.8336, 0.1222, 0.7429], ["O", 0.9233, 0.3066, 0.9592], ["Ga", 0.827, 0.0294, 0.6968], ["Ga", 0.3339, 0.3732, 0.9221], ["O", 0.4857, 0.8362, 0.5478], ["O", 0.5515, 0.5401, 0.6355], ["O", 0.0214, 0.9322, 0.8841], ["O", 0.5551, 0.2127, 0.9608], ["Ga", 0.619, 0.4196, 0.8935], ["Ga", 0.6259, 0.3104, 0.5759], ["O", 0.7161, 0.9162, 0.7018], ["O", 0.5045, 0.4308, 0.7204], ["Ga", 0.9522, 0.1673, 0.9275], ["O", 0.1008, 0.1343, 0.8222], ["Ga", 0.4124, 0.5244, 0.7527], ["O", 0.7852, 0.4421, 0.6471], ["Ga", 0.0485, 0.5408, 0.8312], ["Ga", 0.6832, 0.9542, 0.5209], ["O", 0.1349, 0.7683, 0.7238], ["O", 0.9002, 0.1354, 0.8704], ["O", 0.4239, 0.2099, 0.6889], ["Ga", 0.6074, 0.6755, 0.9195], ["O", 0.3867, 0.3897, 0.9776], ["Ga", 0.8627, 0.6186, 0.8828], ["O", 0.4696, 0.3503, 0.5709], ["O", 0.7575, 0.7019, 0.9086], ["O", 0.8208, 0.0399, 0.5213], ["Ga", 0.5685, 0.9049, 0.6792], ["Ga", 0.5353, 0.6584, 0.6765], ["O", 0.0742, 0.7514, 0.9265], ["O", 0.2749, 0.8168, 0.6093], ["O", 0.7867, 0.5088, 0.7631], ["O", 0.0, 0.4132, 0.7548], ["O", 0.4639, 0.7161, 0.8216], ["O", 0.1655, 0.3825, 0.7003], ["O", 0.2892, 0.8409, 0.8826], ["Ga", 0.4661, 0.1769, 0.9041], ["O", 0.7004, 0.1752, 0.5743], ["O", 0.0298, 0.769, 0.6424], ["Ga", 0.6742, 0.1229, 0.9494], ["Ga", 0.5271, 0.277, 0.7202], ["O", 0.331, 0.0978, 0.6177], ["O", 0.731, 0.8119, 0.5011], ["O", 0.9922, 0.9037, 0.4797], ["Ga", 0.1601, 0.7191, 0.6167], ["O", 0.9397, 0.8387, 0.5697], ["O", 0.0577, 0.44, 0.6223], ["O", 0.2493, 0.5407, 0.7524], ["O", 0.1133, 0.2004, 0.6435], ["O", 0.5567, 0.5895, 0.7712], ["O", 0.3734, 0.8928, 0.4686], ["O", 0.4348, 0.174, 0.8411], ["O", 0.827, 0.0988, 0.9499], ["O", 0.171, 0.238, 0.5704], ["O", 0.2238, 0.4828, 0.9343], ["Ga", 0.88, 0.853, 0.9027], ["Ga", 0.434, 0.8209, 0.8603], ["O", 0.1163, 0.5927, 0.4765], ["O", 0.0101, 0.6316, 0.787], ["O", 0.6491, 0.9682, 0.9551], ["Ga", 0.7215, 0.7765, 0.732], ["O", 0.5819, 0.6665, 0.975], ["O", 0.1475, 0.0995, 0.4672], ["O", 0.1042, 0.3995, 0.8206], ["O", 0.632, 0.6083, 0.4757], ["Ga", 0.3687, 0.9577, 0.7372], ["O", 0.5217, 0.8036, 0.9071], ["O", 0.4157, 0.4538, 0.8069], ["Ga", 0.931, 0.5541, 0.7459], ["Ga", 0.3543, 0.3741, 0.5278], ["O", 0.7631, 0.3241, 0.8869], ["O", 0.2279, 0.0057, 0.7568], ["O", 0.9162, 0.7476, 0.8564], ["O", 0.2607, 0.2783, 0.7789], ["Ga", 0.5806, 0.809, 0.5883], ["O", 0.4153, 0.9623, 0.6856], ["Ga", 0.7106, 0.1904, 0.7671], ["O", 0.6511, 0.6705, 0.5751], ["O", 0.0653, 0.1462, 0.9735], ["O", 0.2085, 0.6145, 0.6578], ["Ga", 0.8478, 0.4087, 0.9286], ["Ga", 0.025, 0.1308, 0.5969], ["Ga", 0.9336, 0.6814, 0.5664], ["O", 0.7529, 0.9227, 0.8774], ["O", 0.9483, 0.5296, 0.9191], ["O", 0.6947, 0.0892, 0.8156], ["O", 0.6831, 0.6314, 0.701], ["O", 0.4012, 0.6245, 0.7048], ["Ga", 0.1061, 0.5874, 0.9259], ["O", 0.708, 0.4738, 0.9396], ["Ga", 0.2495, 0.6599, 0.7114], ["O", 0.3382, 0.8091, 0.7578], ["O", 0.4911, 0.9704, 0.7706], ["O", 0.8991, 0.8419, 0.9602], ["Ga", 0.9524, 0.7814, 0.8006], ["Ga", 0.173, 0.1459, 0.7719], ["O", 0.8455, 0.6081, 0.5266], ["O", 0.7139, 0.4385, 0.5638], ["Ga", 0.3534, 0.8608, 0.5235], ["Ga", 0.1344, 0.2737, 0.853], ["Ga", 0.3711, 0.3122, 0.8242], ["Ga", 0.754, 0.1784, 0.8628], ["Ga", 0.1619, 0.4053, 0.7602], ["Ga", 0.9865, 0.7708, 0.6976], ["Ga", 0.6001, 0.9495, 0.901], ["O", 0.0443, 0.0745, 0.5423], ["O", 0.1034, 0.9958, 0.6162], ["O", 0.7615, 0.1375, 0.6618], ["O", 0.1267, 0.628, 0.8676], ["Ga", 0.5233, 0.0744, 0.8117], ["O", 0.3823, 0.8467, 0.9803], ["O", 0.8821, 0.7606, 0.7443], ["Ga", 0.7059, 0.545, 0.6074], ["Ga", 0.2468, 0.9647, 0.599], ["O", 0.6001, 0.3075, 0.6344], ["Ga", 0.0602, 0.2719, 0.6869], ["O", 0.271, 0.9895, 0.5438], ["O", 0.4309, 0.4539, 0.4904], ["O", 0.5538, 0.7844, 0.6429], ["O", 0.9434, 0.2586, 0.5772], ["O", 0.8862, 0.0386, 0.6079], ["O", 0.8672, 0.4472, 0.4631], ["Ga", 0.7855, 0.4314, 0.8132], ["Ga", 0.0768, 0.3701, 0.5657], ["O", 0.4511, 0.0194, 0.9127], ["Ga", 0.7418, 0.9293, 0.8209], ["O", 0.315, 0.3743, 0.6332], ["Ga", 0.7528, 0.2966, 0.6671], ["Ga", 0.1917, 0.1189, 0.5221], ["Ga", 0.1249, 0.7996, 0.8753], ["O", 0.9626, 0.5981, 0.6934], ["Ga", 0.9504, 0.9501, 0.5288], ["Ga", 0.4479, 0.0941, 0.6548], ["O", 0.5548, 0.1975, 0.7688], ["Ga", 0.1924, 0.4615, 0.6524], ["O", 0.8902, 0.5085, 0.8433], ["O", 0.7828, 0.2909, 0.5085], ["O", 0.6804, 0.8187, 0.7873], ["O", 0.0917, 0.6494, 0.5713], ["Ga", 0.5151, 0.8015, 0.7766], ["Ga", 0.9893, 0.03, 0.8419], ["Ga", 0.6973, 0.6695, 0.5218], ["O", 0.5436, 0.567, 0.8857], ["O", 0.1003, 0.6196, 0.9829], ["O", 0.6449, 0.4453, 0.8348], ["O", 0.2237, 0.9926, 0.9497], ["O", 0.6859, 0.315, 0.7199], ["Ga", 0.6512, 0.5035, 0.7336], ["O", 0.4828, 0.3407, 0.8959], ["O", 0.538, 0.9391, 0.8448], ["Ga", 0.8367, 0.1837, 0.5434], ["O", 0.6311, 0.1278, 0.8926], ["Ga", 0.8356, 0.4414, 0.5205], ["Ga", 0.1908, 0.8468, 0.7696], ["O", 0.684, 0.9276, 0.5783], ["O", 0.0606, 0.1946, 0.7378], ["O", 0.9394, 0.9259, 0.6822]]}, "definitions": "The barrier for holes is the channel's valence edge less the insulator's, and that for electrons is the insulator's conduction edge less the channel's. By our own rule, the glass's valence edge passes over one filled level for every 20 anions, which in oxides usually puts it 0.2 to 0.7 eV under the highest, and with nitrogen can put it further. Its conduction edge passes over up to as many empty levels that are spread over fewer than ten atoms.", "run_times": ["r²SCAN and HSE06 on the channel's crystal in our DFT code (8 atoms): 322 s on 16 vCPUs (Intel Xeon).", "melt, quench and vibrations of the glass with PET-MAD, 6 runs (125 atoms): 2,142 to 2,286 s each on 4 vCPUs (AMD EPYC).", "r²SCAN relaxation of the glass in our DFT code, 6 runs (125 atoms): 135 to 645 s each on 16 vCPUs (AMD EPYC, Intel Xeon).", "levels of the glass in our DFT code, once with HSE06 and twice with dielectric-dependent PBE0, 6 runs (125 atoms): 434 to 827 s each on 16 vCPUs (AMD EPYC).", "melt and quench of the insulator on the channel with PET-MAD, 10 runs (270 atoms): 627 to 1,713 s each on 16 vCPUs (AMD EPYC, Intel Xeon).", "r²SCAN relaxation of the stack in our DFT code, 10 runs (270 atoms): 322 to 541 s each on 16 vCPUs (AMD EPYC, Intel Xeon)."]}